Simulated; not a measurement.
{"guest": "Sc", "face": "NiAl(110)", "about": "Sc in place of Al, from the face inwards. That bears on whether it gathers at the face of a growing film of NiAl, or is buried in it. The face was cut from the crystal with a = 2.88 Å, with Al and Ni outermost.", "method": "Plane-wave PAW DFT in VASP 6.6.1, with its usual datasets at 450 eV. rev-vdW-DF2 made the structures, from the proposals of the learned potential PET-MAD. RPBE, BEEF-vdW and r²SCAN+rVV10 are single points on those, with all lengths scaled to each one's own lattice. The face is an ideal one, in a small cell with no other defect, and energies are electronic unless they say otherwise. The slab is Al36Ni36, 10.3 Å thick with its lowest 24 atoms held, in a cell of 0.70 nm² by 23.7 Å. Its k-mesh is 3×3 for structures and 4×4 shifted for energies, which are extrapolated from a Gaussian smearing of 0.2 eV, and have a dipole correction. The slab's runs have no spin, and each state was tested for a magnet from one start in rev-vdW-DF2. Against rev-vdW-DF2's, lengths are +1.3% in RPBE, +0.7% in BEEF-vdW, -0.7% in r²SCAN+rVV10. The guest is counted from solid Sc, and the atom that it replaces from solid Al, which needn't be in equilibrium with this compound.", "search": "One Al atom was replaced in each of 3 of its planes. At each site, PET-MAD relaxed 32 starts up to 1.5 Å off the site, and DFT the lowest one or two that stayed within 2.4 Å of it and left the other atoms on theirs. Any structure in which whole planes of the film had slid was set aside, even if lower, since these values are for the unfaulted film. The guest may be lower between the atoms, on top of the face, or where a neighbour has filled the site, none of which is sought here, and nor is any barrier.", "known_errors": ["Our check against measurements, mostly quoted ones, had only lone atoms in pure metals, with no halogen and only two on a lattice site. It added the interstitials' zero-point energies. For the deepest H's energy against the enthalpy of solution in the bulk, in 14 cases (H), rev-vdW-DF2 was off by a mean 0.11 eV (24% of their mean size), and by 21% in the changes between them, which met our mark. The first figure is 42% in RPBE, 52% in BEEF-vdW and 23% in r²SCAN+rVV10. For the face's state against the deepest, beside the enthalpy of segregation, in 15 cases (C, S, Si and H), rev-vdW-DF2 was off by a mean 0.29 eV (23% of their mean size), and by 56% in the changes between them, which missed our mark. The first figure is 25% in RPBE, 25% in BEEF-vdW and 30% in r²SCAN+rVV10. Those on a lattice site were off by 0.70 eV (50%) and 0.75 eV (79%), against measurements that we had marked beforehand as weak.", "In random samples, the differences between a case's states and tops moved by a mean 0.01 eV (1% of their mean size) and at most 0.10 eV, in 174 cases, with two more k-points each way in rev-vdW-DF2. Lone atoms' formation energies then moved by a mean 0.01 eV (1% of their mean size) and at most 0.14 eV, in 171 cases. The Bader charges' grid wasn't tested.", "Our DFT code, a second code with its own datasets, differed on the energies between states and tops by a mean 0.02 eV (1% of their mean size) and at most 0.14 eV, in 122 cases, and in r²SCAN+rVV10 by a mean 0.02 eV (1% of their mean size) and at most 0.15 eV, in 122 cases. It didn't repeat the formation energies.", "On lattice sites, a larger slab moved those differences in rev-vdW-DF2 by a mean 0.11 eV (13% of their mean size) and at most 0.53 eV, in 18 cases, and the formation energies by a mean 0.09 eV (5% of their mean size) and at most 0.59 eV, in 20 cases.", "Between the atoms, a larger slab moved those differences in rev-vdW-DF2 by a mean 0.08 eV (4% of their mean size) and at most 0.37 eV, in 9 cases, and the formation energies by a mean 0.05 eV (4% of their mean size) and at most 0.20 eV, in 9 cases.", "With three times the starts, on the same potential, 1 of 119 states and 1 of 15 tops were new or over 0.05 eV lower."], "sites": [{"site_under_the_outermost_atoms_Å": 0.0, "the_guest_lies": "in the site", "formation_energy_eV": {"rev-vdW-DF2": -0.26, "RPBE": -0.22, "BEEF-vdW": -0.26, "r²SCAN+rVV10": -0.25, "range": "0.04 eV, 16% of their mean size", "signs": "agree"}, "energy_over_that_at_4.2_Å_eV": {"rev-vdW-DF2": -0.73, "RPBE": -0.79, "BEEF-vdW": -0.78, "r²SCAN+rVV10": -0.97, "range": "0.24 eV, 29% of their mean size", "signs": "agree"}, "in_rev-vdW-DF2": {"move_off_the_site_Å": 0.29, "height_over_the_clean_face's_outermost_atoms_Å": 0.29, "nearest_neighbours_Å": {"Ni": [2.62, 2.62, 2.64, 2.64, 2.78, 2.78], "Al": [2.94, 2.95, 3.12, 3.12]}, "bader_charge_e": 1.38, "largest_move_of_a_film_atom_Å": 0.12, "it_and_its_neighbours_Å": "Sc 0.00 0.00 0.29; Ni 1.43 2.13 -0.21; Ni -1.43 -2.13 -0.21; Ni -2.48 0.76 -0.20; Ni 2.48 -0.76 -0.20; Ni -0.48 1.35 -2.09; Ni 0.48 -1.35 -2.09; Al 0.97 -2.76 -0.02; Al -0.97 2.76 -0.02; Al -1.91 -0.67 -2.08; Al 1.91 0.67 -2.08"}}, {"site_under_the_outermost_atoms_Å": 2.1, "the_guest_lies": "in the site", "formation_energy_eV": {"rev-vdW-DF2": 0.35, "RPBE": 0.44, "BEEF-vdW": 0.39, "r²SCAN+rVV10": 0.61, "range": "0.26 eV, 58% of their mean size", "signs": "agree"}, "energy_over_that_at_4.2_Å_eV": {"rev-vdW-DF2": -0.12, "RPBE": -0.12, "BEEF-vdW": -0.13, "r²SCAN+rVV10": -0.11, "range": "0.02 eV, 17% of their mean size", "signs": "agree"}, "in_rev-vdW-DF2": {"move_off_the_site_Å": 0.1, "height_over_the_clean_face's_outermost_atoms_Å": -2.03, "nearest_neighbours_Å": {"Ni": [2.48, 2.48, 2.56, 2.56, 2.57, 2.57, 2.62, 2.62], "Al": [2.9, 2.9, 2.93, 2.93, 2.95, 2.95]}, "bader_charge_e": 1.33, "largest_move_of_a_film_atom_Å": 0.16, "it_and_its_neighbours_Å": "Sc 0.00 0.00 -2.03; Ni 0.51 -1.42 -0.05; Ni -0.51 1.42 -0.05; Ni -1.46 -2.10 -2.13; Ni 1.46 2.10 -2.13; Ni -2.47 0.72 -2.12; Ni 2.47 -0.72 -2.12; Ni -0.49 1.40 -4.18; Ni 0.49 -1.40 -4.18; Al 0.97 -2.74 -2.09; Al -0.97 2.74 -2.09; Al -1.94 -0.69 0.06; Al 1.94 0.69 0.06; Al 1.92 0.68 -4.16; Al -1.92 -0.68 -4.16"}}, {"site_under_the_outermost_atoms_Å": 4.2, "the_guest_lies": "in the site", "formation_energy_eV": {"rev-vdW-DF2": 0.47, "RPBE": 0.57, "BEEF-vdW": 0.52, "r²SCAN+rVV10": 0.72, "range": "0.25 eV, 44% of their mean size", "signs": "agree"}, "in_rev-vdW-DF2": {"move_off_the_site_Å": 0.06, "height_over_the_clean_face's_outermost_atoms_Å": -4.11, "nearest_neighbours_Å": {"Ni": [2.56, 2.56, 2.56, 2.56, 2.57, 2.57, 2.58, 2.58], "Al": [2.9, 2.9, 2.91, 2.91, 2.92, 2.92]}, "bader_charge_e": 1.34, "largest_move_of_a_film_atom_Å": 0.13, "it_and_its_neighbours_Å": "Sc 0.00 0.00 -4.11; Ni 1.47 2.09 -4.13; Ni -1.47 -2.09 -4.13; Ni 0.50 -1.41 -2.03; Ni -0.50 1.41 -2.03; Ni -2.47 0.70 -4.13; Ni 2.47 -0.70 -4.13; Ni -0.49 1.39 -6.23; Ni 0.49 -1.39 -6.23; Al 1.93 0.68 -2.06; Al -1.93 -0.68 -2.06; Al 0.97 -2.74 -4.14; Al -0.97 2.74 -4.14; Al -1.93 -0.68 -6.19; Al 1.93 0.68 -6.19"}}], "run_times": ["rev-vdW-DF2 single points on a crystal at several volumes in VASP, 3 runs (1 to 2 atoms): 364 to 442 s each on 16 vCPUs (AMD EPYC).", "RPBE single points on a crystal at several volumes in VASP, 3 runs (1 to 2 atoms): 19 to 56 s each on 16 vCPUs (AMD EPYC).", "BEEF-vdW single points on a crystal at several volumes in VASP, 3 runs (1 to 2 atoms): 347 to 589 s each on 16 vCPUs (AMD EPYC).", "r²SCAN+rVV10 single points on a crystal at several volumes in VASP, 3 runs (1 to 2 atoms): 86 to 231 s each on 16 vCPUs (AMD EPYC).", "a search with the learned potential PET-MAD, 4 runs (72 atoms): 48 to 58 s each on 16 vCPUs (AMD EPYC).", "rev-vdW-DF2 relaxation of a slab in VASP, with the learned potential PET-MAD choosing the steps, 5 runs (72 atoms): 624 to 1,001 s each on 16 vCPUs (AMD EPYC, Intel Xeon).", "rev-vdW-DF2 single point on a slab in VASP, with Bader's charges by critic2, 4 runs (72 atoms): 453 to 670 s each on 16 vCPUs (Intel Xeon).", "RPBE, BEEF-vdW and r²SCAN+rVV10 single points on a slab in VASP, 4 runs (72 atoms): 2,165 to 2,806 s each on 16 vCPUs (AMD EPYC).", "rev-vdW-DF2 test for spin in VASP, 4 runs (72 atoms): 1,270 to 2,199 s each on 16 vCPUs (AMD EPYC, Intel Xeon)."]}